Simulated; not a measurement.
{"formula": "CrRh4Pt", "space_group": "Pmmm", "property": "orbital make-up of the electronic states", "method": {"name": "r²SCAN, with Löwdin's projections of the states", "program": "our DFT code", "known_error": "In our tests on 61 crystals, our DFT code and VASP agreed within 0.05 eV on a centre and 1 point on a share nine times in ten, but another choice of orbitals often changes a share by 10 to 60% of itself, and typically moves a centre by 0.1 eV, or by 0.3 for an early metal's d and 0.7 for a metal's p."}, "notes": ["Our DFT code projects the states on free atoms' orbitals, made orthogonal by Löwdin's method, and our own script averages over energy, so counts and shares are approximate.", "A shell's centre is the mean energy of the middle 80% of its filled states, over all its element's atoms, and its marks are the means around their 10% and 90% points. Its count includes its share of the bonds, so a formally empty shell has one too.", "Energies are from the Fermi level, and states are counted down to −12 eV, or −17 for Cr 3d. A shell may have gaps between its marks, so its centre is a mean and needn't be a level. Weight in a distant band can pull a mark far out, and the centre too.", "Densities of states are of both spins, and are converged to about 5%, except beside narrow peaks and in dips. Those at the Fermi level are averaged over about 0.1 eV, so beside a steep edge they take in its tail.", "The rest of the states lies in shells that aren't named, such as most elements' outer s, or in no orbital, as between the atoms. Most metals' empty p shells aren't projected on, so their neighbours' counts and shares take in part of that weight.", "These states are calculated without spin–orbit coupling, which would split Pt 5d.", "The remaining notes are on the crystal's structure and ground state.", "r²SCAN puts the magnetic metals Cr, Fe and Co too low in energy beside many of their compounds, so one that has been made can seem unstable, most of all where that element is among its competing phases.", "r²SCAN can give a metal moments that are too large, or that the real one lacks, and can choose the wrong order."], "structure": {"cell": {"a": 2.703, "b": 3.806, "c": 8.097}, "sites": [["Cr", "1a", 0, 0, 0], ["Rh", "2q", 0, 0, 0.3246], ["Rh", "2t", 0.5, 0.5, 0.1609], ["Pt", "1h", 0.5, 0.5, 0.5]], "relaxed_in": "r²SCAN", "starting_structure": "a calculated one from the Alexandria database"}, "values": {"filled_shells": {"Cr 3d": {"electrons_per_atom": 4.9, "centre_eV": -2.21, "lower_mark_eV": -4.7, "upper_mark_eV": -0.5}, "Rh 4d": {"electrons_per_atom": 8.2, "centre_eV": -2.99, "lower_mark_eV": -5.4, "upper_mark_eV": -0.7}, "Pt 5d": {"electrons_per_atom": 8.8, "centre_eV": -3.93, "lower_mark_eV": -6.0, "upper_mark_eV": -1.2}}, "states_at_the_fermi_level_per_eV_per_atom": 1.16, "mean_states_per_eV_per_atom_in_ranges_from_the_fermi_level": {"−1.5 to 0 eV": 1.23, "−0.3 to 0 eV": 1.16, "0 to 0.3 eV": 1.2, "0 to 1.5 eV": 0.89}, "shares_at_the_fermi_level_percent": {"Rh 4d": 73, "Cr 3d": 11, "Pt 5d": 10, "the rest": 6}, "states_at_the_fermi_level_per_eV_per_atom_of_its_element": {"Cr 3d": 0.74, "Rh 4d": 1.27, "Pt 5d": 0.73}}, "ground_state": {"method": "r²SCAN", "program": "our DFT code", "energy_above_hull_meV_per_atom": 72, "magnetic_order": "antiferromagnetic"}, "notes_on_the_results": {"notes": ["Within 1.5 eV of the Fermi level the density of states, per eV and atom and averaged over about 0.1 eV, is highest (1.50) at the lower end of that range. Within 1.5 eV of the Fermi level it is lowest (0.30) at +1.45 eV."]}, "run_times": {"this_property": ["Our DFT code, r²SCAN single point with density of states (12 atoms, 441 k-points, 2,873-point k-mesh for the density of states, spin-polarised): 1.8 min on 16 vCPUs (Intel Xeon)."]}}